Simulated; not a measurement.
{"formula": "PdCrTe4", "space_group": "C2/m", "property": "relaxed structure and formation energy", "method": {"name": "r²SCAN+rVV10", "program": "dft", "known_error": "On layered crystals in our tests, it missed measured formation enthalpies by 0.08 eV per atom and volumes by 1.9% on average. Its competing phases and elements may have used any of our builds. Put on one zero, their energies agreed within 0.13 meV per atom in nine of ten, but about one magnetic run in fifty ended in another state."}, "notes": ["A learned potential took the relaxation's first steps, and DFT finished it. No distortion of lower symmetry was looked for, except any that an order of spins or orbitals brings, so the crystal may be unstable against one.", "The values with spin–orbit coupling rest on a further run, with no atom moved and the spins started along c. All the others leave it out.", "The hull is built from a list of measured and predicted phases of these elements, in the same method. Most of those were relaxed by a learned potential and then loosely by DFT, which in a few left the potential's cell as it was.", "In our tests the cohesive energies of 22 transition metals missed by 0.4 eV per atom on average, and a compound carries its elements' errors in proportion.", "The states at the Fermi level are averaged over about 0.1 eV.", "A label such as Te1 counts that element's sites, in the structure's order.", "Our list of phases has no other structure of this formula, so none was compared.", "r²SCAN+rVV10 can give a metal moments that are too large, or that the real one lacks, and can choose the wrong order."], "values": {"formation_energy_eV_per_atom": -0.343, "energy_above_hull_meV_per_atom": 23, "cohesive_energy_eV_per_atom": 3.38, "band_gap_eV": 0.0, "states_at_fermi_level_per_eV_per_atom": 0.35, "unenhanced_sommerfeld_coefficient_mJ_per_K2_per_mol_of_atoms": 0.82, "density_g_per_cm3": 7.26, "volume_Å3_per_atom": 25.48, "magnetic_order": "antiferromagnetic", "kind_of_order_is_decided_in_this_method": true, "net_moment_μB_per_formula_unit": 0.0, "formation_energy_with_spin_orbit_eV_per_atom": -0.345, "band_gap_with_spin_orbit_eV": 0.0, "states_at_fermi_level_with_spin_orbit_per_eV_per_atom": 0.32, "dimensions_of_bonding": 2, "is_polar": false, "nearest_neighbours_Å": {"Cr–Te": 2.7, "Pd–Te": 2.7}, "neighbours": {"Pd": "6 Te (2 at 2.70 and 4 at 2.71 Å) [PdTe₆ octahedron, angles 85 to 95°]", "Cr": "6 Te at 2.70 Å [CrTe₆ octahedron, angles 85 to 95°]", "Te1": "2 Cr at 2.70 Å and 1 Pd at 2.70 Å", "Te2": "1 Cr at 2.70 Å and 2 Pd at 2.71 Å"}, "shortest_distances_of_other_pairs_Å": {"Pd–Cr": 3.98, "Pd–Pd": 3.98, "Cr–Cr": 3.98}, "lowest_mixture_of_other_formulas": [{"formula": "PdTe2", "space_group": "P-3m1", "share_of_atoms": 0.5, "formation_energy_eV_per_atom": -0.349, "structure_is_from": "the Materials Project"}, {"formula": "Cr5Te8", "space_group": "C2/m", "share_of_atoms": 0.433, "formation_energy_eV_per_atom": -0.442, "structure_is_from": "the Materials Project"}, {"formula": "Te", "share_of_atoms": 0.067}], "energy_above_that_mixture_meV_per_atom": 23}, "structure": {"cell": {"a": 13.036, "b": 3.984, "c": 6.889, "beta": 121.29}, "sites": [["Pd", "2a", 0, 0, 0], ["Cr", "2d", 0, 0.5, 0.5], ["Te", "4i", 0.1269, 0, 0.459], ["Te", "4i", 0.3713, 0, 0.0409]], "relaxed_in": "r²SCAN+rVV10", "before_relaxation": {"source": "a calculated one from the Alexandria database", "space_group": "C2/m", "cell": {"a": 13.067, "b": 4.006, "c": 6.94, "beta": 120.99}, "sites": [["Pd", "2a", 0, 0, 0], ["Cr", "2d", 0, 0.5, 0.5], ["Te", "4i", 0.1263, 0, 0.4574], ["Te", "4i", 0.3709, 0, 0.0465]]}}, "notes_on_the_results": {"notes": ["Through its 6 Te, Pd shares edges with 2 Pd and 4 Cr. Through its 6 Te, Cr shares edges with 4 Pd and 2 Cr.", "The strongest bonds, judged by their lengths, form layers, and the shortest contact between those is Te–Te at 3.53 Å.", "The formation energy is relative to fcc Pd (ferromagnetic in r²SCAN+rVV10, unlike the real metal; the moments lower that metal by about 10 meV per Pd atom), antiferromagnetic bcc Cr and trigonal Te."]}, "run_times": {"relaxation_and_ground_state": ["The learned potential PET-OMat, first guess at the structure, which DFT may not use (6 atoms): 10 s on 4 vCPUs (Intel Xeon).", "r²SCAN+rVV10 single point, 2 runs (6 atoms): 10 s (60 k-points, spin-polarised) and 13 s (288 k-points, light settings) on 4 vCPUs (AMD EPYC).", "r²SCAN+rVV10 single point, 7 runs (spin-polarised, light settings): from 8 s (6 atoms, 288 k-points) to 21 s (12 atoms, 180 k-points) on 16 vCPUs (AMD EPYC), summing to 1.8 min.", "r²SCAN+rVV10 relaxation, 4 runs (spin-polarised): from 22 s (6 atoms, 240 k-points, 8 steps) to 52 s (6 atoms, 588 k-points, 7 steps) on 16 vCPUs (AMD EPYC), summing to 2.4 min.", "r²SCAN+rVV10 single point with band energies (12 atoms, 320 k-points, bands at 232 k-points, spin-polarised): 54 s on 16 vCPUs (AMD EPYC).", "r²SCAN+rVV10 single point with density of states (12 atoms, 100 k-points, 800-point k-mesh for the density of states, spin-polarised): 34 s on 16 vCPUs (AMD EPYC).", "r²SCAN+rVV10+SOC single point with density of states (12 atoms, 100 k-points, 800-point k-mesh for the density of states): 2.2 min on 16 vCPUs (AMD EPYC).", "Together these used 2.1 vCPU-hours."]}}